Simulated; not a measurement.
{"formula": "Sc2SnO", "space_group": "Pnma", "property": "magnetic moments under pressure", "method": {"name": "r²SCAN, from cells of slightly less and more volume with the shape and atoms relaxed, at 0 K", "program": "dft", "known_error": "In our tests of r²SCAN on three strongly magnetic metals, the net moment's fall with pressure was within 12% of the measured one in two of them, but three times too small in YFe₂, and in 29 crystals whose d ln m/d ln V was 1 or more, another meta-GGA found no magnetic order in half, and typically differed by a factor of two in the rest."}, "notes": ["The values leave out spin–orbit coupling."], "caution": "The crystal's structure or ground state is in some doubt; see the notes after the results.", "structure": {"cell": {"a": 9.743, "b": 3.442, "c": 9.284}, "sites": [["Sc", "4c", 0.0724, 0.25, 0.1949], ["Sc", "4c", 0.1241, 0.25, 0.5634], ["Sn", "4c", 0.1891, 0.25, 0.8794], ["O", "4c", 0.487, 0.25, 0.1086]], "relaxed_in": "r²SCAN", "starting_structure": "a calculated one from the Alexandria database"}, "values": {"log_moment_slope_with_log_volume": 0.23, "hydrostatic_bulk_modulus_GPa": 79.3}, "ground_state": {"method": "r²SCAN", "program": "dft", "energy_above_hull_meV_per_atom": 95, "magnetic_order": "ferromagnetic"}, "notes_on_the_results": {"notes": ["With 2% less and more volume (steps of 0.02 in ln V), and the shape and atoms relaxed, in the same magnetic order, the pressure changes by +1.66 and −1.51 GPa, which is a bulk modulus of 79.3 GPa. Each 1% of volume changes a by 0.35%, b by 0.38% and c by 0.27%.", "The integral of the spin density's size, which is 0.17 μB per atom, changes by −0.49% when squeezed and by +0.43% when stretched, so d ln m/d ln V is 0.23. The net moment changes by −0.002 and +0.001 μB per formula unit.", "The remaining notes are on the crystal's structure and ground state.", "DFT often gives a metal weak moments that the real one lacks, so this one's may not be real."]}, "run_times": {"this_property": ["r²SCAN relaxation in a fixed cell, 8 runs (16 atoms, 288 k-points, spin-polarised): from 66 s (3 steps) to 1.8 min (5 steps) on 16 vCPUs (AMD EPYC), summing to 11 min."]}}